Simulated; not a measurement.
{"formula": "CsRbAl2F8", "space_group": "R-3", "property": "effective masses", "method": {"name": "r²SCAN without spin–orbit coupling or phonons, as the bare bands' conductivity masses, averaged over each edge's carriers at 300 K", "program": "The DFT code and BoltzTraP2 26.3.1", "known_error": "We have no test on bands as narrow as its holes', whose masses depend strongly on the functional, and whose real carriers often hop as small polarons, while in our tests the electrons' masses of 12 semiconductors were 8% off HSE06's."}, "notes": ["A carrier's mass is the harmonic mean over directions.", "The distance to the next band is the least at one k-point, among the states within 0.1 eV of the edge.", "Coordinates of k are in the reciprocal axes of the conventional cell.", "The remaining notes are on the crystal's structure and ground state.", "The gap of a halide in r²SCAN is typically 25 to 35% too narrow, by our tests."], "caution": "The crystal's structure or ground state is in some doubt; see the notes after the results.", "structure": {"cell": {"a": 6.381, "c": 19.664}, "sites": [["Cs", "3a", 0, 0, 0], ["Rb", "3b", 0, 0, 0.5], ["Al", "6c", 0, 0, 0.2598], ["F", "6c", 0, 0, 0.3454], ["F", "18f", 0.0342, 0.2652, 0.767]], "relaxed_in": "r²SCAN", "starting_structure": "a calculated one from the Alexandria database"}, "values": {"electron_mass_mₑ": 0.57, "electron_masses_by_direction_mₑ": {"in the ab plane": 0.55, "along c": 0.6}, "electron_density_of_states_mass_mₑ": 0.56, "effective_density_of_conduction_states_at_300_K_per_cm3": 1.1e+19, "conduction_bottom_at": "Γ", "distance_to_the_next_conduction_band_eV": 2.36, "hole_mass_mₑ": 13, "hole_masses_by_direction_mₑ": {"in the ab plane": 19, "along c": 7.7}, "hole_density_of_states_mass_mₑ": 22, "effective_density_of_valence_states_at_300_K_per_cm3": 2.7e+21, "valence_top_at": "near k = (0.08, 0.26, 1.03)", "distance_to_the_next_valence_band_eV": 0.0}, "ground_state": {"method": "r²SCAN", "program": "dft", "energy_above_hull_meV_per_atom": 112, "magnetic_order": "none"}, "notes_on_the_results": {"notes": ["The remaining notes are on the crystal's structure and ground state.", "The crystal's relaxation moved far from the starting structure."]}, "run_times": {"this_property": ["r²SCAN single point with band energies, 2 runs (12 atoms, 50 k-points): 7 s (bands at 1 k-point) and 16 s (bands at 43 k-points) on 4 vCPUs (Intel Xeon).", "r²SCAN single point with band energies, 4 runs (12 atoms, 50 k-points): from 6 s (bands at 298 k-points) to 14 s (bands at 320 k-points) on 16 vCPUs, summing to 44 s.", "BoltzTraP2, band interpolation and Boltzmann transport (12 atoms, 7 bands, 489 irreducible k-points): 4 s on 4 vCPUs (AMD EPYC).", "Together these used 14 vCPU-minutes."]}}